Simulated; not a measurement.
{"material": "amorphous SiO₂/largely crystalline HfO₂ with an oxide layer of 75% Sr and 25% Ga", "family": "dipole layers between amorphous silica and largely crystalline hafnia", "design": {"dopant": "Sr", "codopant": "Ga", "share": 25}, "added_cations_1e14_per_cm2": {"Ga": 1.81, "Sr": 5.44}, "method": "Learned potentials made this structure. NEP89 quenched the two films, and PET-MAD relaxed them, and then, with every mass set to 25 u, melted the middle of the stack at 5000 K, held it at 3200 K for 4.5 ps, cooled it to 1400 K in 9 ps and then to 100 K, and relaxed it. r²SCAN at 500 eV (PAW, Γ point, dipole correction) then relaxed it for up to 12 steps, towards 0.12 eV/Å. Atoms tagged 0 stayed where the potentials put them, and those tagged 2 moved as one body. The undoped stacks' and crystalline oxides' values were calculated beforehand in the DFT code, with the same PAW files. A threshold shift is the vacuum step of a blank, which is the same stack with a layer of HfO₂, less this stack's.", "check_against_measurements": "This method missed its check: for six elements, differences between mean shifts were 0.32 V off, where 0.25 was allowed and predicting no change gives 0.44. That supports a large change's direction, and not its size. The other quantities are unchecked. No measured shift was compared for Ga. Measured with Sr alone, in other stacks: the most negative of five caps of unknown dose (Kirsch et al., Applied Physics Letters, 2008), whose shifts were 0.25 to 0.6 V in size (Sivasubramani et al., VLSI Symposium 2007).", "limits": "There is no silicon channel, gate metal or fixed charge, and the layer was put at the interface by hand. The potentials have no explicit long-range electrostatics. PET-MAD's energies favour large dipoles more than r²SCAN's do, so it probably exaggerates differences between layers. The slab's free faces can set its gap. The melt's height is fixed by an assumed volume for each oxide, which the added thickness mostly repeats.", "note": "This is one small glass. Its step scatters from glass to glass by 0.6 to 1.2 V, depending on the layer, so only the mean of many is a prediction. A state's shares are as the DFT code divides it among the atoms, and another division would give other shares.", "zero_of_the_shifts": "The blank only adds HfO₂ to HfO₂, which should shift nothing, yet its vacuum step lies 0.26 ± 0.05 V from that of the stack with no layer, for an unknown cause. So the zero of these shifts is unsure by about that much, and those from the blank were mostly more negative than the measured ones.", "threshold_shift_of_all_cells_V": {"mean": -0.777, "standard_error": 0.074, "cells": 128, "mean_from_the_stack_with_no_layer": -0.512}, "r2SCAN": {"vacuum_step_hafnia_less_silica_eV": -0.131, "slab_gap_eV": 3.947, "highest_filled_state_shares": {"O": 0.94, "Si": 0.0, "Hf": 0.04, "Sr": 0.02, "Ga": 0.0}, "lowest_empty_state_shares": {"O": 0.67, "Si": 0.18, "Hf": 0.02, "Sr": 0.09, "Ga": 0.04}, "threshold_shift_V": -0.876, "largest_force_left_eV_per_angstrom": 0.091, "dopants": {"Ga": {"effective_coordination_number": 3.97, "oxygen_bond_angstrom": 1.83, "share_of_its_oxygens_on_Si": 0.62, "share_of_its_oxygens_on_Hf": 0.38}, "Sr": {"effective_coordination_number": 5.25, "oxygen_bond_angstrom": 2.538, "share_of_its_oxygens_on_Si": 0.54, "share_of_its_oxygens_on_Hf": 0.54}}, "Si_O_Si_bridges": 42, "oxygens_on_one_Si": 12, "O_O_bonds": 0}, "structure_from_the_learned_potentials": {"cell_angstrom": [10.5, 10.5, 29.0], "elements": "O Si O Si O O O O O O Si O Si O O O O Si O Si O O O Si O O Si O O O O Si Si Si O O Si O Si O O O O O O O Si Si Si O Si O Si Si O Si O O O O Si O Si Si O O O O O O Si O O Hf O O Hf Hf Hf Hf O Hf O O Hf O Hf Hf Hf Hf O Hf O O O Hf O O Hf Hf O O O O O O O O O O O Hf Hf O O O O O Hf O Hf Hf O Hf Hf O O O Hf O O O O O O O Hf O O O O O O O O O Sr Sr Sr Ga O O O O Sr O O Sr O Sr Ga", "tags": "01110011101001001010010001100110000011100011000111010000011110111111101121121222211212222111122112211222212212121121222121121112222112111112121111111111111111111", "positions_angstrom": [[3.092, 1.121, 7.658], [9.685, 8.662, 11.706], [5.478, 5.76, 9.775], [6.665, 8.908, 11.167], [2.183, 6.984, 5.866], [3.866, 6.94, 7.907], [1.76, 2.186, 9.772], [10.147, 7.783, 10.381], [2.498, 0.896, 12.34], [9.058, 6.115, 8.576], [2.666, 1.256, 10.816], [5.565, 9.463, 7.499], [1.804, 0.98, 8.623], [0.378, 5.152, 10.106], [3.583, 2.873, 5.843], [0.832, 9.074, 6.505], [9.33, 1.435, 9.966], [8.568, 6.41, 7.065], [2.255, 10.392, 9.821], [7.041, 9.083, 8.061], [3.903, 4.361, 8.14], [8.075, 8.792, 11.957], [1.005, 6.893, 8.178], [4.42, 4.039, 6.626], [9.868, 6.897, 6.176], [5.664, 7.698, 11.542], [5.65, 1.264, 10.94], [9.535, 0.22, 5.497], [8.294, 2.97, 8.126], [2.168, 4.33, 12.346], [0.183, 2.439, 12.073], [8.001, 0.454, 6.029], [0.483, 0.132, 6.231], [3.167, 1.306, 6.052], [6.786, 10.088, 5.292], [8.024, 4.979, 6.442], [3.11, 5.606, 11.97], [7.293, 5.797, 12.034], [5.47, 3.19, 16.246], [7.524, 7.674, 7.307], [7.779, 2.079, 5.851], [0.487, 0.898, 7.678], [7.086, 8.87, 9.625], [4.227, 3.312, 15.28], [7.997, 10.326, 7.559], [5.934, 3.531, 6.833], [3.774, 6.914, 6.262], [8.065, 2.356, 9.584], [9.777, 1.231, 11.517], [4.193, 1.631, 10.441], [7.532, 3.424, 6.775], [2.721, 6.851, 12.891], [3.947, 5.738, 9.014], [5.308, 9.598, 5.902], [4.627, 8.132, 5.551], [0.841, 7.464, 6.654], [4.285, 0.281, 5.485], [6.675, 1.511, 9.701], [5.795, 10.235, 11.47], [10.308, 10.204, 11.513], [7.548, 2.676, 12.331], [4.343, 5.45, 5.798], [10.422, 6.482, 9.37], [5.832, 6.077, 11.346], [7.824, 3.715, 13.532], [9.859, 5.187, 12.748], [6.011, 2.23, 12.204], [2.996, 5.946, 10.326], [7.987, 3.368, 10.895], [1.712, 0.873, 5.42], [8.322, 5.28, 13.194], [5.105, 3.092, 17.903], [3.687, 3.066, 21.702], [6.603, 8.452, 18.177], [10.262, 3.111, 17.871], [8.888, 8.312, 23.656], [0.994, 8.424, 17.522], [10.184, 3.061, 23.284], [2.273, 8.314, 22.184], [4.936, 3.062, 23.286], [6.408, 10.062, 21.894], [6.459, 1.35, 18.385], [5.015, 4.712, 19.832], [8.937, 6.561, 21.699], [9.168, 10.084, 19.521], [8.887, 1.314, 23.656], [10.184, 6.561, 23.284], [10.186, 10.061, 23.285], [7.521, 1.312, 22.181], [1.219, 4.679, 17.89], [2.921, 8.237, 19.864], [3.685, 3.025, 19.536], [10.325, 4.77, 19.707], [8.936, 10.06, 21.699], [3.638, 8.315, 23.66], [6.495, 4.872, 18.485], [6.918, 8.175, 16.205], [3.638, 4.818, 23.66], [2.272, 4.815, 22.185], [3.71, 6.317, 19.532], [4.712, 5.296, 12.229], [0.828, 4.812, 23.707], [3.638, 1.315, 23.659], [8.888, 4.813, 23.657], [1.159, 6.564, 21.896], [0.447, 6.57, 18.131], [8.938, 3.062, 21.698], [6.081, 8.311, 23.704], [10.264, 1.3, 19.597], [6.41, 3.061, 21.896], [8.357, 5.957, 14.659], [4.936, 10.061, 23.286], [0.913, 1.344, 17.779], [10.292, 8.409, 19.649], [6.08, 1.311, 23.707], [7.799, 4.927, 20.063], [1.159, 3.062, 21.897], [1.159, 10.064, 21.896], [7.522, 4.812, 22.181], [2.357, 2.869, 17.98], [2.271, 1.313, 22.185], [9.396, 6.557, 19.572], [10.252, 10.094, 17.694], [7.521, 8.312, 22.181], [3.558, 10.2, 19.515], [3.042, 5.681, 17.766], [5.198, 9.808, 18.325], [3.687, 10.063, 21.701], [4.935, 6.561, 23.285], [6.408, 6.561, 21.894], [3.688, 6.565, 21.7], [4.934, 1.365, 19.697], [7.743, 10.252, 17.958], [0.83, 8.312, 23.708], [2.269, 10.217, 17.98], [0.355, 1.448, 15.847], [9.181, 3.084, 19.613], [2.46, 4.749, 20.065], [7.718, 1.283, 20.046], [0.83, 1.311, 23.708], [5.412, 6.803, 18.373], [6.08, 4.811, 23.706], [9.903, 8.038, 16.094], [2.474, 1.349, 20.108], [8.114, 6.328, 17.88], [6.497, 1.886, 16.229], [2.098, 2.628, 14.403], [0.782, 6.607, 14.534], [2.177, 8.972, 11.964], [8.364, 7.053, 16.143], [8.439, 1.308, 12.511], [7.664, 3.121, 18.253], [10.487, 8.212, 12.984], [7.697, 8.32, 19.911], [8.956, 10.235, 15.691], [0.821, 4.603, 15.944], [6.29, 4.644, 16.371], [4.255, 6.488, 15.913], [2.226, 7.895, 16.117], [8.941, 3.53, 15.958], [0.452, 4.204, 11.611]]}, "structure_after_r2SCAN": {"cell_angstrom": [10.5, 10.5, 29.0], "elements": "O Si O Si O O O O O O Si O Si O O O O Si O Si O O O Si O O Si O O O O Si Si Si O O Si O Si O O O O O O O Si Si Si O Si O Si Si O Si O O O O Si O Si Si O O O O O O Si O O Hf O O Hf Hf Hf Hf O Hf O O Hf O Hf Hf Hf Hf O Hf O O O Hf O O Hf Hf O O O O O O O O O O O Hf Hf O O O O O Hf O Hf Hf O Hf Hf O O O Hf O O O O O O O Hf O O O O O O O O O Sr Sr Sr Ga O O O O Sr O O Sr O Sr Ga", "tags": "01110011101001001010010001100110000011100011000111010000011110111111101121121222211212222111122112211222212212121121222121121112222112111112121111111111111111111", "positions_angstrom": [[3.092, 1.121, 7.658], [9.718, 8.562, 11.664], [5.49, 5.754, 9.682], [6.685, 8.815, 11.161], [2.183, 6.984, 5.866], [3.866, 6.94, 7.907], [1.776, 2.17, 9.779], [10.168, 7.635, 10.394], [2.491, 0.8, 12.327], [9.058, 6.115, 8.576], [2.643, 1.165, 10.808], [5.565, 9.463, 7.499], [1.804, 0.98, 8.623], [0.459, 5.006, 9.909], [3.583, 2.873, 5.843], [0.832, 9.074, 6.505], [9.279, 1.274, 9.871], [8.568, 6.41, 7.065], [2.199, 10.354, 9.791], [7.041, 9.083, 8.061], [3.903, 4.361, 8.14], [8.103, 8.696, 11.94], [1.005, 6.893, 8.178], [4.42, 4.039, 6.626], [9.868, 6.897, 6.176], [5.683, 7.607, 11.534], [5.622, 1.138, 10.867], [9.535, 0.22, 5.497], [8.294, 2.97, 8.126], [2.206, 4.169, 12.175], [0.168, 2.302, 11.943], [8.001, 0.454, 6.029], [0.483, 0.132, 6.231], [3.167, 1.306, 6.052], [6.786, 10.088, 5.292], [8.024, 4.979, 6.442], [3.152, 5.458, 11.929], [7.35, 5.694, 11.784], [5.331, 3.048, 15.781], [7.524, 7.674, 7.307], [7.779, 2.079, 5.851], [0.487, 0.898, 7.678], [7.104, 8.832, 9.614], [4.095, 3.296, 14.835], [7.997, 10.326, 7.559], [5.934, 3.531, 6.833], [3.774, 6.914, 6.262], [8.028, 2.216, 9.504], [9.752, 1.101, 11.419], [4.165, 1.5, 10.386], [7.532, 3.424, 6.775], [2.781, 6.641, 12.94], [3.947, 5.738, 9.014], [5.308, 9.598, 5.902], [4.627, 8.132, 5.551], [0.841, 7.464, 6.654], [4.285, 0.281, 5.485], [6.63, 1.38, 9.604], [5.793, 10.129, 11.443], [10.314, 10.094, 11.426], [7.517, 2.532, 12.213], [4.343, 5.45, 5.798], [10.45, 6.394, 9.338], [5.854, 5.998, 11.252], [7.803, 3.62, 13.34], [9.882, 5.026, 12.45], [5.981, 2.113, 12.113], [3.012, 5.936, 10.322], [7.953, 3.226, 10.791], [1.712, 0.873, 5.42], [8.364, 5.13, 12.923], [4.934, 2.909, 17.426], [3.408, 2.824, 21.225], [6.376, 8.239, 17.707], [10.116, 2.886, 17.546], [8.609, 8.07, 23.179], [0.832, 8.226, 17.207], [9.905, 2.819, 22.807], [1.994, 8.071, 21.706], [4.657, 2.819, 22.809], [6.129, 9.819, 21.417], [6.241, 1.124, 17.884], [4.788, 4.476, 19.383], [8.658, 6.318, 21.222], [8.91, 9.85, 19.077], [8.608, 1.072, 23.179], [9.905, 6.318, 22.807], [9.907, 9.818, 22.808], [7.242, 1.069, 21.704], [1.031, 4.448, 17.559], [2.648, 8.0, 19.337], [3.488, 2.797, 19.052], [10.095, 4.551, 19.331], [8.657, 9.818, 21.222], [3.36, 8.072, 23.183], [6.281, 4.66, 18.046], [6.677, 7.908, 15.746], [3.359, 4.576, 23.183], [1.993, 4.572, 21.708], [3.495, 6.088, 19.052], [4.765, 5.17, 12.123], [0.55, 4.569, 23.23], [3.359, 1.072, 23.182], [8.609, 4.571, 23.18], [0.88, 6.321, 21.418], [0.276, 6.334, 17.741], [8.659, 2.82, 21.221], [5.802, 8.068, 23.227], [10.006, 1.064, 19.235], [6.131, 2.819, 21.418], [8.418, 5.825, 14.354], [4.657, 9.818, 22.808], [0.718, 1.114, 17.483], [10.063, 8.187, 19.243], [5.801, 1.069, 23.23], [7.565, 4.674, 19.606], [0.88, 2.82, 21.42], [0.88, 9.821, 21.419], [7.244, 4.569, 21.704], [2.205, 2.627, 17.468], [1.992, 1.071, 21.708], [9.19, 6.333, 19.151], [10.066, 9.889, 17.334], [7.242, 8.07, 21.704], [3.351, 9.97, 19.055], [2.86, 5.433, 17.299], [4.97, 9.575, 17.861], [3.408, 9.82, 21.224], [4.656, 6.318, 22.808], [6.129, 6.319, 21.417], [3.409, 6.322, 21.223], [4.705, 1.142, 19.195], [7.523, 10.026, 17.45], [0.551, 8.07, 23.231], [2.088, 10.006, 17.528], [0.122, 1.246, 15.538], [8.94, 2.862, 19.189], [2.22, 4.504, 19.566], [7.448, 1.034, 19.563], [0.551, 1.069, 23.231], [5.208, 6.585, 17.958], [5.801, 4.568, 23.229], [9.721, 7.858, 15.817], [2.219, 1.121, 19.599], [7.91, 6.121, 17.486], [6.293, 1.701, 15.732], [1.925, 2.502, 14.312], [0.62, 6.366, 14.37], [2.234, 8.886, 12.191], [8.187, 6.882, 15.801], [8.415, 1.173, 12.412], [7.473, 2.882, 17.79], [10.528, 8.171, 12.952], [7.447, 8.115, 19.447], [8.858, 10.038, 15.249], [0.629, 4.328, 15.594], [6.192, 4.466, 15.939], [4.081, 6.262, 15.428], [2.059, 7.734, 15.782], [8.823, 3.262, 15.63], [0.525, 4.021, 11.392]]}, "run_times": ["melt and quench of 2 cells with the learned potential PET-MAD, 64 runs (161 atoms): 2,079 to 7,228 s each on 4 vCPUs (AMD EPYC, Intel Xeon).", "r²SCAN relaxation, 128 runs (161 atoms): 100 to 903 s each on 16 vCPUs (AMD EPYC, Intel Xeon).", "HSE06 single point, 4 runs (161 atoms): 386 to 603 s each on 16 vCPUs (AMD EPYC)."]}